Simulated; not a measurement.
{"subject": "A step of wet etching: the Si–O bond of SiF₂–O in the ring SiF₂O(SiH₂O)₃, attacked in water by HF, with 3 further water molecules", "context": "The cluster is a free molecule that stands for one site of SiO₂, with no lattice to hold it. The etchant is met in dilute HF. Clusters and etchants are crossed systematically, so this needn't be a workable etch, and one step's rate isn't a film's etch rate.", "cluster_smiles": "F[Si:1]1(F)O[SiH2]O[SiH2]O[SiH2][O:2]1", "etchant_smiles": "[FH:3]", "numbered_atoms": "1 is the centre, 2 leaves it, and 3 or an atom like it attacks. Protons on N, O, S and halogens are free to move, so the names are of the starting forms.", "total_charge": 0, "method": {"search": "A learned potential (OrbMol-v2), with a correction for the solvent that we fitted to DFT, searched at random for the complexes, intermediates and saddles, with protons passing directly or by way of the other molecules. It kept only paths on which the named etchant breaks the named bond, though a water may bind the centre too, and which leave the cluster's other bonds whole. So an attack by another of the molecules, on another bond or on a capping group may be faster. Most of that search ran on a quicker network that we taught to copy the potential, which then refined the lowest. All structures are closed shells, so no path by way of radicals, or of the solid's own electrons and holes, was searched.", "structures_and_vibrations": "B3LYP-D4 in PySCF, in a C-PCM continuum of water with SMD's radii (but at least 2 Å for metals), then converged the lowest candidates, followed each saddle downhill to both its ends by relaxations in short steps, and gave the vibrations, by differences of its forces. Its basis is def2-SVP on H to F, and def2-TZVP on heavier atoms without the main groups' f functions, with diffuse functions on N, chalcogens and halogens. Every structure, vibration and energy here is from DFT or beyond. ", "energies": "Final energies are single points by PySCF, in the def2-TZVPD basis with density fitting, in SMD's continuum of water at 25 °C, with SMD18's radii for Br and I and at least 2 Å for each metal. Elements past Kr have def2's scalar-relativistic core potentials, and there is no other relativity, no spin–orbit coupling and no counterpoise correction. The second continuum is C-PCM, with 1.2 times the van der Waals radii (1.32 Å for H, and at least 2.4 Å for metals) and no surface tensions. The values in a vacuum are on the same structures. There most ions with two or more negative charges don't bind their last electrons, which only the basis holds in. CCSD(T) is a composite estimate of its basis limit in a vacuum, with ωB97M-V's solvation energy added: Hartree–Fock in quadruple zeta, MP2's correlation extrapolated from triple and quadruple zeta (both by PySCF), and Psi4's DLPNO-CCSD(T) less its local MP2 in triple zeta, with its normal cut-offs, but for a tight one on pairs and looser ones on triples. The bases are jun-cc-pV(n+d)Z for H, B to F and Al to Cl, cc-pwCVnZ for the d block, and aug-cc-pwCVnZ less its highest diffuse shell for the heavier p block, with core potentials from Cu on. The d block's outer cores and the heavier p block's d shells are correlated, and other cores are frozen. On 14 small reactions of ours, the local approximation was 0.014 eV (0.6% of their mean size) from canonical CCSD(T) on average, and at most 0.04 eV (3%), and bound every complex a little too weakly.", "charges_and_bond_orders": "Charges, Wiberg's bond orders (both in intrinsic atomic orbitals) and frontier levels are ωB97M-V's in SMD. Atoms are numbered by their lines in that point's own structure, and angles are in degrees.", "free_energies": "A free energy adds to each method's energy the zero-point and thermal terms of a rigid rotor and harmonic oscillator, with Grimme's free-rotor entropy for soft modes, at 1 mol/L. Each state is the lowest arrangement that was found for it, with no symmetry number or entropy of conformers, so values are for one bond. Changes of conformer and of hydrogen bonds, the moves of protons away from an intermediate's centre or within the reactants' and products' complexes, and a metal's uptake of water are all taken to be fast.", "barriers_and_rates": "The barrier is the largest rise in free energy along the path, from the separate reactants, their complex, or any intermediate that is reached before that rise's top. B3LYP-D4, with estimated thermal terms, judges which minima off the path are so reached. But where such a minimum seemed deep enough to raise the barrier, and its way in lay within about 30 kJ/mol of that top, ωB97M-V at 25 °C settles it for all methods. Every method's barrier is along the path that is lowest by ωB97M-V, which needn't be its own lowest. Rates are Eyring's, with no tunnelling or recrossing. The continuum is that of pure water at 25 °C at every temperature, which is a rough stand-in for a hot or concentrated bath, and its own entropy is counted in the energy. Bringing molecules together costs a gas's entropy here, so a barrier from the separate reactants probably grows too fast with temperature, by roughly 15 kJ/mol in 100 K, and these rates give no reliable activation energy."}, "known_errors": "These calculations missed their check against measurements, in every method. On 31 measured rates of molecules in water, ωB97M-V's barriers are 13 kJ/mol (17%) off on average, which is over a hundredfold in rate. It orders 49 of 53 clearly different pairs of molecules' rates rightly, but its differences are about as far off as the measured ones are large. Against 19 etch rates of Si, Ge and their compounds, each taken as one site's barrier, it's 27 kJ/mol (30%) off, and orders only 16 of 21 clear pairs rightly, so it doesn't predict selectivities. Its 22 activation energies are 30 kJ/mol (51%) too low on average. No molecule tested an oxidation, fluoride's attack on Si, or any bond of Si or Ge but Si–O, and nothing tested HfO₂, ZrO₂, a low-k film or any III–V compound but AlN. For Si–O bonds, ωB97M-V's barriers are 13 kJ/mol (19%) too high on average for four methylsiloxanes with H₃O⁺ and OH⁻, but 30 (30%) too low against six etch rates of silica. In our own tests, three new searches in place of the one, with an earlier and less thorough way of following them up, moved 102 barriers by 4 kJ/mol (6%) on average, 13 of them by over 10, and by at most 26. Converging and vibrating the structures again in a triple-zeta basis on every atom moved 21 smaller cases' barriers by 1.2 kJ/mol (1.4%) on average, and by at most 4. The forces leave out the grid's response. Adding it, on a finer grid, moved 34 structures' free energies by 0.3 kJ/mol on average (0.4% of a typical barrier), and by at most 3.", "separate_reactants": {"about": "The zero of every level is the cluster alone at 1 mol/L, and the etchant together with its waters at 1 mol/L, each in the continuum.", "cluster": {"centre": "Si2", "centre's_charge": 2.09, "centre's_neighbours": [{"atoms": "Si2–O10", "group": "O(Si), which leaves", "length_ang": 1.593, "bond_order": 0.77, "charge": -1.02, "hydrogen_bonds_accepted": 0}, {"atoms": "Si2–F1", "group": "F", "length_ang": 1.594, "bond_order": 0.65, "charge": -0.57, "hydrogen_bonds_accepted": 0, "angle_from_the_leaving_atom": 110}, {"atoms": "Si2–F3", "group": "F", "length_ang": 1.594, "bond_order": 0.65, "charge": -0.57, "hydrogen_bonds_accepted": 0, "angle_from_the_leaving_atom": 109}, {"atoms": "Si2–O4", "group": "O(Si)", "length_ang": 1.593, "bond_order": 0.77, "charge": -1.02, "hydrogen_bonds_accepted": 0, "angle_from_the_leaving_atom": 115}], "highest_filled_eV": -10.868, "lowest_empty_eV": 0.735, "imaginary_modes_counted_as_real_per_cm": ["10i"]}, "etchant_with_its_waters": {"molecules": "HF + 3 H₂O", "highest_filled_eV": -11.694}}, "mechanism": "associative: the centre takes a new group, and the bond breaks afterwards", "lowest_path_found": [{"point": "the reactants' complex", "molecules": "Si₄H₆O₄F₂ + HF + 3 H₂O", "free_energy_at_25_C_kJ_per_mol": {"ωB97M-V": 20.0, "PBE0-D3(BJ)": 24.8, "r²SCAN-D4": 16.5, "LC-ωPBE-D3(BJ)": 24.0, "ωB97M-V in C-PCM": 28.9}, "energy_without_thermal_terms_by_ωB97M-V_kJ_per_mol": -36.9, "centre": "Si2", "centre's_charge": 2.07, "centre's_neighbours": [{"atoms": "Si2–O10", "group": "O(Si), which leaves", "length_ang": 1.595, "bond_order": 0.77, "charge": -1.01, "hydrogen_bonds_accepted": 0}, {"atoms": "Si2–F1", "group": "F", "length_ang": 1.597, "bond_order": 0.64, "charge": -0.58, "hydrogen_bonds_accepted": 0, "angle_from_the_leaving_atom": 107}, {"atoms": "Si2–F3", "group": "F", "length_ang": 1.595, "bond_order": 0.64, "charge": -0.57, "hydrogen_bonds_accepted": 0, "angle_from_the_leaving_atom": 111}, {"atoms": "Si2–O4", "group": "O(Si)", "length_ang": 1.595, "bond_order": 0.77, "charge": -1.01, "hydrogen_bonds_accepted": 0, "angle_from_the_leaving_atom": 116}]}, {"point": "saddle 1", "what": "Between the two ends of its descents, Si2–F11 forms and H21 moves from F11 to O13.", "unstable_mode_per_cm": "169i", "that_mode_mostly_changes": ["Si2–F11"], "free_energy_at_25_C_kJ_per_mol": {"ωB97M-V": 20.9, "PBE0-D3(BJ)": 29.9, "r²SCAN-D4": 19.0, "LC-ωPBE-D3(BJ)": 26.4, "ωB97M-V in C-PCM": 33.3}, "energy_without_thermal_terms_by_ωB97M-V_kJ_per_mol": -37.0, "centre": "Si2", "centre's_charge": 2.03, "centre's_neighbours": [{"atoms": "Si2–O10", "group": "O(Si), which leaves", "length_ang": 1.611, "bond_order": 0.75, "charge": -1.01, "hydrogen_bonds_accepted": 0}, {"atoms": "Si2–F1", "group": "F", "length_ang": 1.619, "bond_order": 0.6, "charge": -0.6, "hydrogen_bonds_accepted": 0, "angle_from_the_leaving_atom": 102}, {"atoms": "Si2–F3", "group": "F", "length_ang": 1.608, "bond_order": 0.62, "charge": -0.57, "hydrogen_bonds_accepted": 1, "angle_from_the_leaving_atom": 116}, {"atoms": "Si2–O4", "group": "O(Si)", "length_ang": 1.611, "bond_order": 0.75, "charge": -1.01, "hydrogen_bonds_accepted": 0, "angle_from_the_leaving_atom": 119}, {"atoms": "Si2–F11", "group": "F", "length_ang": 2.346, "bond_order": 0.15, "charge": -0.61, "hydrogen_bonds_accepted": 1, "angle_from_the_leaving_atom": 79}], "other_changing_bonds": [{"atoms": "F11–H21", "length_ang": 1.316, "bond_order": 0.26}, {"atoms": "O13–H21", "length_ang": 1.075, "bond_order": 0.57}], "other_imaginary_modes_counted_as_real_per_cm": ["7i"]}, {"point": "intermediate 1", "what": "an adduct", "molecules": "Si₄H₆O₄F₃⁻ + H₃O⁺ + 2 H₂O", "free_energy_at_25_C_kJ_per_mol": {"ωB97M-V": 6.9, "PBE0-D3(BJ)": 13.2, "r²SCAN-D4": 1.2, "LC-ωPBE-D3(BJ)": 9.8, "ωB97M-V in C-PCM": 20.9}, "energy_without_thermal_terms_by_ωB97M-V_kJ_per_mol": -59.7, "centre": "Si2", "centre's_charge": 2.0, "centre's_neighbours": [{"atoms": "Si2–O10", "group": "O(Si), which leaves", "length_ang": 1.673, "bond_order": 0.65, "charge": -1.0, "hydrogen_bonds_accepted": 1}, {"atoms": "Si2–F1", "group": "F", "length_ang": 1.636, "bond_order": 0.61, "charge": -0.59, "hydrogen_bonds_accepted": 0, "angle_from_the_leaving_atom": 121}, {"atoms": "Si2–F3", "group": "F", "length_ang": 1.68, "bond_order": 0.53, "charge": -0.64, "hydrogen_bonds_accepted": 0, "angle_from_the_leaving_atom": 91}, {"atoms": "Si2–O4", "group": "O(Si)", "length_ang": 1.673, "bond_order": 0.65, "charge": -1.0, "hydrogen_bonds_accepted": 1, "angle_from_the_leaving_atom": 118}, {"atoms": "Si2–F11", "group": "F", "length_ang": 1.728, "bond_order": 0.47, "charge": -0.62, "hydrogen_bonds_accepted": 0, "angle_from_the_leaving_atom": 90}], "imaginary_modes_counted_as_real_per_cm": ["3i"]}, {"point": "saddle 2", "what": "Between the two ends of its descents, Si2–O12 forms.", "unstable_mode_per_cm": "86i", "that_mode_mostly_changes": ["Si2–O12"], "free_energy_at_25_C_kJ_per_mol": {"ωB97M-V": 42.1, "PBE0-D3(BJ)": 54.0, "r²SCAN-D4": 39.8, "LC-ωPBE-D3(BJ)": 47.0, "ωB97M-V in C-PCM": 59.0}, "energy_without_thermal_terms_by_ωB97M-V_kJ_per_mol": -24.2, "centre": "Si2", "centre's_charge": 1.98, "centre's_neighbours": [{"atoms": "Si2–O10", "group": "O(Si), which leaves", "length_ang": 1.672, "bond_order": 0.64, "charge": -1.01, "hydrogen_bonds_accepted": 1}, {"atoms": "Si2–F1", "group": "F", "length_ang": 1.646, "bond_order": 0.6, "charge": -0.6, "hydrogen_bonds_accepted": 0, "angle_from_the_leaving_atom": 110}, {"atoms": "Si2–F3", "group": "F", "length_ang": 1.673, "bond_order": 0.54, "charge": -0.63, "hydrogen_bonds_accepted": 0, "angle_from_the_leaving_atom": 95}, {"atoms": "Si2–O4", "group": "O(Si)", "length_ang": 1.712, "bond_order": 0.6, "charge": -0.98, "hydrogen_bonds_accepted": 1, "angle_from_the_leaving_atom": 108}, {"atoms": "Si2–F11", "group": "F", "length_ang": 1.706, "bond_order": 0.5, "charge": -0.61, "hydrogen_bonds_accepted": 0, "angle_from_the_leaving_atom": 95}, {"atoms": "Si2–O12", "group": "OH₂", "length_ang": 3.01, "bond_order": 0.05, "charge": -0.79, "hydrogen_bonds_accepted": 0, "angle_from_the_leaving_atom": 178}]}, {"point": "intermediate 2", "what": "an adduct", "molecules": "Si₄H₈O₅F₃⁻ + H₃O⁺ + H₂O", "free_energy_at_25_C_kJ_per_mol": {"ωB97M-V": 32.4, "PBE0-D3(BJ)": 45.7, "r²SCAN-D4": 28.3, "LC-ωPBE-D3(BJ)": 36.8, "ωB97M-V in C-PCM": 48.8}, "energy_without_thermal_terms_by_ωB97M-V_kJ_per_mol": -45.9, "centre": "Si2", "centre's_charge": 1.94, "centre's_neighbours": [{"atoms": "Si2–O10", "group": "O(Si), which leaves", "length_ang": 1.723, "bond_order": 0.58, "charge": -1.0, "hydrogen_bonds_accepted": 1}, {"atoms": "Si2–F1", "group": "F", "length_ang": 1.682, "bond_order": 0.53, "charge": -0.63, "hydrogen_bonds_accepted": 0, "angle_from_the_leaving_atom": 96}, {"atoms": "Si2–F3", "group": "F", "length_ang": 1.676, "bond_order": 0.53, "charge": -0.64, "hydrogen_bonds_accepted": 0, "angle_from_the_leaving_atom": 94}, {"atoms": "Si2–O4", "group": "O(Si)", "length_ang": 1.769, "bond_order": 0.52, "charge": -0.98, "hydrogen_bonds_accepted": 1, "angle_from_the_leaving_atom": 96}, {"atoms": "Si2–F11", "group": "F", "length_ang": 1.701, "bond_order": 0.49, "charge": -0.61, "hydrogen_bonds_accepted": 0, "angle_from_the_leaving_atom": 94}, {"atoms": "Si2–O12", "group": "OH₂", "length_ang": 2.017, "bond_order": 0.33, "charge": -0.67, "hydrogen_bonds_accepted": 0, "angle_from_the_leaving_atom": 179}]}, {"point": "saddle 3", "what": "Between the two ends of its descents, H24 moves from O13 to O4.", "unstable_mode_per_cm": "496i", "that_mode_mostly_changes": ["O13–H24", "O4–H24"], "free_energy_at_25_C_kJ_per_mol": {"ωB97M-V": 26.7, "PBE0-D3(BJ)": 39.1, "r²SCAN-D4": 22.1, "LC-ωPBE-D3(BJ)": 30.1, "ωB97M-V in C-PCM": 38.7}, "energy_without_thermal_terms_by_ωB97M-V_kJ_per_mol": -42.9, "note": "By ωB97M-V, with the thermal terms, it lies under a neighbouring minimum, and so is no barrier from that side.", "centre": "Si2", "centre's_charge": 1.95, "centre's_neighbours": [{"atoms": "Si2–O10", "group": "O(Si), which leaves", "length_ang": 1.712, "bond_order": 0.59, "charge": -1.0, "hydrogen_bonds_accepted": 1}, {"atoms": "Si2–F1", "group": "F", "length_ang": 1.675, "bond_order": 0.55, "charge": -0.63, "hydrogen_bonds_accepted": 0, "angle_from_the_leaving_atom": 96}, {"atoms": "Si2–F3", "group": "F", "length_ang": 1.664, "bond_order": 0.54, "charge": -0.63, "hydrogen_bonds_accepted": 0, "angle_from_the_leaving_atom": 96}, {"atoms": "Si2–O4", "group": "OH(Si)", "length_ang": 1.826, "bond_order": 0.45, "charge": -0.9, "hydrogen_bonds_accepted": 0, "angle_from_the_leaving_atom": 93}, {"atoms": "Si2–F11", "group": "F", "length_ang": 1.689, "bond_order": 0.5, "charge": -0.61, "hydrogen_bonds_accepted": 0, "angle_from_the_leaving_atom": 96}, {"atoms": "Si2–O12", "group": "OH₂", "length_ang": 1.993, "bond_order": 0.34, "charge": -0.66, "hydrogen_bonds_accepted": 0, "angle_from_the_leaving_atom": 178}], "other_changing_bonds": [{"atoms": "O4–H24", "length_ang": 1.19, "bond_order": 0.42}, {"atoms": "O13–H24", "length_ang": 1.228, "bond_order": 0.4}]}, {"point": "intermediate 3", "what": "an adduct", "molecules": "Si₄H₉O₅F₃ + 2 H₂O", "free_energy_at_25_C_kJ_per_mol": {"ωB97M-V": 25.2, "PBE0-D3(BJ)": 40.6, "r²SCAN-D4": 27.0, "LC-ωPBE-D3(BJ)": 29.9, "ωB97M-V in C-PCM": 35.8}, "energy_without_thermal_terms_by_ωB97M-V_kJ_per_mol": -48.0, "note": "It's the same molecule as intermediate 4, but for its conformer and any protons away from the centre, with a like group named as the one that leaves. So no saddle need be crossed between them.", "centre": "Si2", "centre's_charge": 1.95, "centre's_neighbours": [{"atoms": "Si2–O10", "group": "O(Si), which leaves", "length_ang": 1.698, "bond_order": 0.6, "charge": -1.04, "hydrogen_bonds_accepted": 0}, {"atoms": "Si2–F1", "group": "F", "length_ang": 1.676, "bond_order": 0.53, "charge": -0.63, "hydrogen_bonds_accepted": 0, "angle_from_the_leaving_atom": 170}, {"atoms": "Si2–F3", "group": "F", "length_ang": 1.684, "bond_order": 0.52, "charge": -0.61, "hydrogen_bonds_accepted": 0, "angle_from_the_leaving_atom": 95}, {"atoms": "Si2–O4", "group": "OH(Si)", "length_ang": 1.944, "bond_order": 0.36, "charge": -0.84, "hydrogen_bonds_accepted": 0, "angle_from_the_leaving_atom": 88}, {"atoms": "Si2–F11", "group": "F", "length_ang": 1.669, "bond_order": 0.55, "charge": -0.63, "hydrogen_bonds_accepted": 0, "angle_from_the_leaving_atom": 95}, {"atoms": "Si2–O12", "group": "OH₂", "length_ang": 1.869, "bond_order": 0.41, "charge": -0.68, "hydrogen_bonds_accepted": 0, "angle_from_the_leaving_atom": 87}]}, {"point": "intermediate 4", "what": "an adduct", "molecules": "Si₄H₉O₅F₃ + 2 H₂O", "free_energy_at_25_C_kJ_per_mol": {"ωB97M-V": 25.0, "PBE0-D3(BJ)": 40.5, "r²SCAN-D4": 26.8, "LC-ωPBE-D3(BJ)": 29.8, "ωB97M-V in C-PCM": 35.8}, "energy_without_thermal_terms_by_ωB97M-V_kJ_per_mol": -48.2, "note": "It's the same molecule as intermediate 3, but for its conformer and any protons away from the centre, with a like group named as the one that leaves. So no saddle need be crossed between them.", "centre": "Si2", "centre's_charge": 1.95, "centre's_neighbours": [{"atoms": "Si2–O10", "group": "OH(Si), which leaves", "length_ang": 1.943, "bond_order": 0.36, "charge": -0.84, "hydrogen_bonds_accepted": 0}, {"atoms": "Si2–F1", "group": "F", "length_ang": 1.676, "bond_order": 0.53, "charge": -0.63, "hydrogen_bonds_accepted": 0, "angle_from_the_leaving_atom": 85}, {"atoms": "Si2–F3", "group": "F", "length_ang": 1.669, "bond_order": 0.55, "charge": -0.63, "hydrogen_bonds_accepted": 0, "angle_from_the_leaving_atom": 177}, {"atoms": "Si2–O4", "group": "O(Si)", "length_ang": 1.698, "bond_order": 0.6, "charge": -1.04, "hydrogen_bonds_accepted": 0, "angle_from_the_leaving_atom": 88}, {"atoms": "Si2–F11", "group": "F", "length_ang": 1.684, "bond_order": 0.52, "charge": -0.6, "hydrogen_bonds_accepted": 0, "angle_from_the_leaving_atom": 87}, {"atoms": "Si2–O12", "group": "OH₂", "length_ang": 1.869, "bond_order": 0.41, "charge": -0.68, "hydrogen_bonds_accepted": 0, "angle_from_the_leaving_atom": 87}]}, {"point": "saddle 4", "what": "Between the two ends of its descents, Si2–O10 breaks.", "unstable_mode_per_cm": "53i", "that_mode_mostly_changes": ["Si2–O10"], "free_energy_at_25_C_kJ_per_mol": {"ωB97M-V": 37.0, "PBE0-D3(BJ)": 47.1, "r²SCAN-D4": 36.6, "LC-ωPBE-D3(BJ)": 42.2, "ωB97M-V in C-PCM": 45.7}, "energy_without_thermal_terms_by_ωB97M-V_kJ_per_mol": -30.2, "centre": "Si2", "centre's_charge": 2.02, "centre's_neighbours": [{"atoms": "Si2–O10", "group": "OH(Si), which leaves", "length_ang": 3.087, "bond_order": 0.04, "charge": -0.91, "hydrogen_bonds_accepted": 0}, {"atoms": "Si2–F1", "group": "F", "length_ang": 1.621, "bond_order": 0.6, "charge": -0.6, "hydrogen_bonds_accepted": 0, "angle_from_the_leaving_atom": 172}, {"atoms": "Si2–F3", "group": "F", "length_ang": 1.634, "bond_order": 0.6, "charge": -0.59, "hydrogen_bonds_accepted": 0, "angle_from_the_leaving_atom": 68}, {"atoms": "Si2–O4", "group": "O(Si)", "length_ang": 1.645, "bond_order": 0.69, "charge": -1.02, "hydrogen_bonds_accepted": 0, "angle_from_the_leaving_atom": 73}, {"atoms": "Si2–F11", "group": "F", "length_ang": 1.672, "bond_order": 0.55, "charge": -0.61, "hydrogen_bonds_accepted": 0, "angle_from_the_leaving_atom": 91}, {"atoms": "Si2–O12", "group": "OH₂", "length_ang": 1.848, "bond_order": 0.44, "charge": -0.71, "hydrogen_bonds_accepted": 0, "angle_from_the_leaving_atom": 82}]}, {"point": "the products' complex", "molecules": "Si₄H₉O₅F₃ + 2 H₂O", "free_energy_at_25_C_kJ_per_mol": {"ωB97M-V": 24.9, "PBE0-D3(BJ)": 29.0, "r²SCAN-D4": 22.7, "LC-ωPBE-D3(BJ)": 27.6, "ωB97M-V in C-PCM": 31.7}, "energy_without_thermal_terms_by_ωB97M-V_kJ_per_mol": -41.8, "centre": "Si2", "centre's_charge": 2.04, "centre's_neighbours": [{"atoms": "Si2–O10", "group": "OH(Si), which leaves", "length_ang": 3.671, "bond_order": 0, "charge": -0.89, "hydrogen_bonds_accepted": 1}, {"atoms": "Si2–F1", "group": "F", "length_ang": 1.622, "bond_order": 0.61, "charge": -0.59, "hydrogen_bonds_accepted": 0}, {"atoms": "Si2–F3", "group": "F", "length_ang": 1.665, "bond_order": 0.56, "charge": -0.62, "hydrogen_bonds_accepted": 0}, {"atoms": "Si2–O4", "group": "O(Si)", "length_ang": 1.63, "bond_order": 0.7, "charge": -1.02, "hydrogen_bonds_accepted": 0}, {"atoms": "Si2–F11", "group": "F", "length_ang": 1.625, "bond_order": 0.6, "charge": -0.59, "hydrogen_bonds_accepted": 0}, {"atoms": "Si2–O12", "group": "OH₂", "length_ang": 1.875, "bond_order": 0.42, "charge": -0.71, "hydrogen_bonds_accepted": 0}]}], "barrier": {"at_25_C_kJ_per_mol": {"ωB97M-V": 42.1, "PBE0-D3(BJ)": 54.0, "r²SCAN-D4": 39.8, "LC-ωPBE-D3(BJ)": 47.0, "ωB97M-V in C-PCM": 59.0}, "range_over_the_methods_kJ_per_mol": 19.2, "that_range_as_percent_of_ωB97M-V's_barrier": 46, "by_ωB97M-V_it_runs": "from the separate reactants to saddle 2", "its_parts_by_ωB97M-V_kJ_per_mol": {"energy_in_a_vacuum": 39.9, "the_continuum": -64.0, "zero_point_energy": 9.2, "thermal_enthalpy": -1.2, "minus_T_times_entropy": 58.4}, "the_same_rise_by_the_structures'_B3LYP-D4_kJ_per_mol": 56.1}, "rates": [{"celsius": 25, "barrier_by_ωB97M-V_kJ_per_mol": 42.1, "log10_of_the_rate_per_second_with_1_mol_per_L_of_etchant": {"ωB97M-V": 5.4, "PBE0-D3(BJ)": 3.3, "r²SCAN-D4": 5.8, "LC-ωPBE-D3(BJ)": 4.6, "ωB97M-V in C-PCM": 2.5}, "log10_of_the_dilute_rate_constant_from_the_separate_reactants_by_ωB97M-V_L_per_mol_s": 5.4}, {"celsius": 80, "barrier_by_ωB97M-V_kJ_per_mol": 52.9, "log10_of_the_rate_per_second_with_1_mol_per_L_of_etchant": {"ωB97M-V": 5.0, "PBE0-D3(BJ)": 3.3, "r²SCAN-D4": 5.4, "LC-ωPBE-D3(BJ)": 4.3, "ωB97M-V in C-PCM": 2.6}}], "another_path": {"mechanism": "associative: the centre takes a new group, and the bond breaks afterwards", "points": ["the reactants' complex", "saddle 1", "intermediate 1", {"point": "saddle 5", "what": "Between the two ends of its descents, Si2–O10 breaks and H25 moves from O13 to O10.", "unstable_mode_per_cm": "142i", "that_mode_mostly_changes": ["Si2–O10"], "free_energy_at_25_C_kJ_per_mol": {"ωB97M-V": 42.8, "PBE0-D3(BJ)": 49.0, "r²SCAN-D4": 43.1, "LC-ωPBE-D3(BJ)": 47.7, "ωB97M-V in C-PCM": 49.2}, "energy_without_thermal_terms_by_ωB97M-V_kJ_per_mol": -15.6, "centre": "Si2", "centre's_charge": 2.07, "centre's_neighbours": [{"atoms": "Si2–O10", "group": "OH(Si), which leaves", "length_ang": 2.259, "bond_order": 0.22, "charge": -0.88, "hydrogen_bonds_accepted": 0}, {"atoms": "Si2–F1", "group": "F", "length_ang": 1.625, "bond_order": 0.6, "charge": -0.6, "hydrogen_bonds_accepted": 0, "angle_from_the_leaving_atom": 173}, {"atoms": "Si2–F3", "group": "F", "length_ang": 1.6, "bond_order": 0.63, "charge": -0.57, "hydrogen_bonds_accepted": 0, "angle_from_the_leaving_atom": 79}, {"atoms": "Si2–O4", "group": "O(Si)", "length_ang": 1.596, "bond_order": 0.75, "charge": -1.01, "hydrogen_bonds_accepted": 0, "angle_from_the_leaving_atom": 85}, {"atoms": "Si2–F11", "group": "F", "length_ang": 1.597, "bond_order": 0.64, "charge": -0.57, "hydrogen_bonds_accepted": 0, "angle_from_the_leaving_atom": 80}], "other_changing_bonds": [{"atoms": "O10–H25", "length_ang": 1.033, "bond_order": 0.64}, {"atoms": "O13–H25", "length_ang": 1.515, "bond_order": 0.2}], "other_imaginary_modes_counted_as_real_per_cm": ["12i"]}, "the products' complex"], "barrier_at_25_C_kJ_per_mol": {"ωB97M-V": 42.8, "PBE0-D3(BJ)": 49.0, "r²SCAN-D4": 43.1, "LC-ωPBE-D3(BJ)": 47.7, "ωB97M-V in C-PCM": 49.2}}, "net_reaction": {"about": "That bond's reaction with the neutral reagent, between separate molecules in the continuum with no explicit water, each at 1 mol/L but for water, which is pure. Against eight measured equilibria, ωB97M-V's net reactions are 28 kJ/mol (109%) too favourable for the four in which HF replaces a borate's OH, and 6 (47%) off on average for the rest. Against the NBS tables (Wagman et al., J. Phys. Chem. Ref. Data 11, Suppl. 2, 1982), ωB97M-V in SMD hydrates a lone HF 14 kJ/mol (43%) too weakly, and a water 4 kJ/mol (16%) too strongly, which by itself makes the side with HF too high.", "smiles": "F + F[Si]1(F)O[SiH2]O[SiH2]O[SiH2]O1 >> O[SiH2]O[SiH2]O[SiH2]O[Si](F)(F)F", "free_energy_at_25_C_kJ_per_mol": {"ωB97M-V": 8.8, "PBE0-D3(BJ)": 12.9, "r²SCAN-D4": 4.7, "LC-ωPBE-D3(BJ)": 14.2, "CCSD(T)": 12.8, "ωB97M-V in C-PCM": 12.9}, "energy_without_thermal_terms_by_ωB97M-V_kJ_per_mol": -31.6}, "other_saddles_or_held_points": {"about": "These are the structures' own B3LYP-D4 energies, with no thermal terms, above the reactants' complex. None is on the paths above.", "list": [{"between": ["intermediate 4", "intermediate 1"], "is_a_saddle": true, "energy_kJ_per_mol": 20.3, "changing_bonds_ang": ["Si–O 2.13", "O–H 1.15", "O–H 1.28"]}, {"between": ["intermediate 1", "an adduct"], "is_a_saddle": true, "energy_kJ_per_mol": 23.6, "changing_bonds_ang": ["O–H 1.14", "O–H 1.29"]}, {"between": ["the products' complex", "an adduct"], "is_a_saddle": true, "energy_kJ_per_mol": 31.2, "changing_bonds_ang": ["Si–O 2.27"]}]}, "starts_in_the_search": 9641, "series": ["SiF₂ in a ring of O and SiH₂, in which what changes is the ring's size", "SiF₂–O in the ring SiF₂O(SiH₂O)₃ with each etchant"], "structures_ang": {"the separate cluster": ["F 0.216 1.779 -2.897", "Si 0.269 1.749 -1.304", "F 0.567 3.257 -0.882", "O -1.157 1.310 -0.744", "Si -2.205 0.443 0.187", "O -1.357 -0.577 1.136", "Si -0.278 -1.796 1.329", "O 1.046 -1.501 0.409", "Si 2.200 -0.486 -0.142", "O 1.479 0.828 -0.828", "H -3.086 -0.313 -0.723", "H -2.938 1.386 1.047", "H 0.104 -1.834 2.753", "H -0.870 -3.065 0.868", "H 3.033 -0.002 0.974", "H 2.976 -1.178 -1.184"], "the reactants' complex": ["F -2.574 -3.574 -0.207", "Si -1.695 -2.244 -0.304", "F -2.590 -1.267 -1.192", "O -1.530 -1.665 1.173", "Si -0.656 -0.901 2.344", "O 0.938 -1.150 2.104", "Si 2.276 -1.006 1.172", "O 2.097 -1.847 -0.221", "Si 1.211 -2.295 -1.515", "O -0.341 -2.618 -1.059", "F -0.096 0.264 -0.475", "O -2.210 2.031 -0.058", "O 1.279 2.034 -1.254", "O -0.423 4.003 -0.758", "H -1.024 -1.530 3.625", "H -0.978 0.536 2.321", "H 3.395 -1.618 1.913", "H 2.538 0.415 0.874", "H 1.765 -3.562 -2.025", "H 1.211 -1.242 -2.544", "H -1.560 1.306 -0.159", "H -1.161 3.398 -0.496", "H -2.440 2.025 0.884", "H 0.542 1.040 -0.823", "H 2.055 2.125 -0.676", "H 0.720 2.857 -1.109", "H -0.746 4.485 -1.535"], "saddle 1": ["F 1.529 -2.014 3.078", "Si 0.873 -0.976 2.022", "F 2.195 -0.125 1.683", "O 0.388 -1.967 0.848", "Si -0.476 -1.971 -0.558", "O -1.958 -1.310 -0.352", "Si -2.762 0.053 0.084", "O -2.556 0.387 1.678", "Si -1.462 0.854 2.803", "O -0.225 -0.233 2.938", "F 0.012 0.596 0.509", "O 3.499 0.167 -0.945", "O 1.317 1.575 -1.238", "O 0.073 1.073 -3.481", "H 0.275 -1.279 -1.621", "H -0.682 -3.392 -0.892", "H -4.197 -0.247 -0.088", "H -2.364 1.196 -0.759", "H -2.156 0.811 4.105", "H -0.945 2.207 2.530", "H 0.716 1.157 -0.451", "H 3.520 -0.631 -1.496", "H 3.341 -0.157 -0.041", "H 0.848 1.383 -2.115", "H 2.181 1.047 -1.222", "H -0.269 0.165 -3.448", "H -0.717 1.631 -3.573"], "intermediate 1": ["F -3.197 -0.443 0.710", "Si -1.629 -0.219 0.302", "F -1.210 -0.283 1.928", "O -0.986 1.320 0.164", "Si -0.787 2.295 -1.156", "O 0.113 1.545 -2.303", "Si 0.211 0.267 -3.324", "O 0.445 -1.127 -2.493", "Si -0.228 -2.225 -1.478", "O -0.634 -1.521 -0.039", "F -2.133 -0.163 -1.349", "O 1.170 -2.085 1.984", "O 1.967 0.014 3.095", "O 0.680 2.002 2.272", "H -2.093 2.694 -1.714", "H -0.018 3.462 -0.685", "H 1.402 0.474 -4.167", "H -1.023 0.171 -4.132", "H 0.808 -3.226 -1.162", "H -1.409 -2.845 -2.110", "H 0.053 1.740 1.555", "H 1.892 -2.541 1.523", "H 0.494 -1.882 1.292", "H 1.630 -0.865 2.617", "H 1.792 -0.075 4.048", "H 1.425 0.847 2.740", "H 1.265 2.669 1.879"], "saddle 2": ["F -1.062 -1.872 2.076", "Si -0.605 -0.903 0.826", "F -1.702 -1.705 -0.149", "O -1.007 0.546 0.009", "Si -0.576 2.109 0.353", "O 1.044 2.313 0.213", "Si 2.526 1.796 0.685", "O 2.779 0.249 0.208", "Si 2.361 -1.326 0.392", "O 0.756 -1.541 0.093", "F 0.254 0.033 1.964", "O -3.089 0.159 2.153", "O -1.447 0.130 -2.508", "O 0.161 -1.761 -2.674", "H -1.027 2.509 1.696", "H -1.209 2.929 -0.698", "H 3.522 2.637 -0.004", "H 2.649 1.895 2.154", "H 3.090 -2.101 -0.629", "H 2.692 -1.769 1.762", "H 0.969 -1.544 -3.169", "H -3.346 -0.709 2.497", "H -3.656 0.284 1.377", "H -1.386 0.315 -1.504", "H -2.353 -0.171 -2.706", "H -0.772 -0.677 -2.684", "H 0.436 -1.827 -1.731"], "intermediate 2": ["F -0.795 -2.013 2.023", "Si -0.760 -0.780 0.879", "F -1.814 -1.633 -0.107", "O -1.018 0.653 -0.125", "Si -0.550 2.207 0.159", "O 1.083 2.371 0.162", "Si 2.493 1.850 0.812", "O 2.788 0.294 0.399", "Si 2.224 -1.250 0.463", "O 0.646 -1.335 0.050", "F 0.124 0.180 1.971", "O -2.391 -0.130 1.872", "O -1.463 0.126 -2.556", "O 0.238 -1.692 -2.611", "H -1.098 2.703 1.437", "H -1.056 3.000 -0.979", "H 3.571 2.670 0.225", "H 2.455 1.988 2.283", "H 2.983 -2.023 -0.540", "H 2.450 -1.779 1.825", "H 0.412 -1.687 -1.632", "H -2.774 -0.803 2.460", "H -3.115 0.176 1.300", "H -1.366 0.359 -1.543", "H -2.370 -0.195 -2.710", "H -0.791 -0.682 -2.700", "H -0.107 -2.576 -2.815"], "saddle 3": ["F -0.832 -2.053 1.955", "Si -0.799 -0.807 0.837", "F -1.862 -1.595 -0.171", "O -0.973 0.662 -0.232", "Si -0.556 2.238 0.123", "O 1.066 2.412 0.227", "Si 2.471 1.851 0.859", "O 2.737 0.306 0.392", "Si 2.195 -1.246 0.442", "O 0.616 -1.339 0.035", "F 0.000 0.195 1.938", "O -2.441 -0.126 1.737", "O -1.364 0.212 -2.574", "O 0.255 -1.831 -2.663", "H -1.200 2.660 1.377", "H -1.017 3.028 -1.033", "H 3.558 2.678 0.303", "H 2.424 1.935 2.334", "H 2.960 -2.004 -0.567", "H 2.424 -1.777 1.803", "H 0.397 -1.795 -1.686", "H -2.374 -0.035 2.703", "H -3.235 -0.661 1.565", "H -1.209 0.434 -1.376", "H -2.289 -0.034 -2.743", "H -0.802 -0.612 -2.751", "H -0.149 -2.696 -2.833"], "intermediate 3": ["F 2.293 -1.126 -1.594", "Si 0.959 -1.284 -0.592", "F -0.092 -1.391 -1.904", "O 0.801 0.646 -0.758", "Si 0.288 1.480 -2.123", "O -1.334 1.376 -2.267", "Si -2.680 0.519 -1.878", "O -2.548 -0.099 -0.371", "Si -1.888 -1.280 0.571", "O -0.270 -1.219 0.578", "F 1.183 -2.933 -0.464", "O 2.156 -0.966 0.807", "O 1.258 -0.078 3.107", "O 0.300 1.870 1.410", "H 0.964 0.907 -3.294", "H 0.639 2.892 -1.889", "H -2.875 -0.563 -2.864", "H -3.811 1.466 -1.882", "H -2.364 -1.040 1.948", "H -2.371 -2.587 0.065", "H 0.814 2.688 1.500", "H 1.820 -0.649 1.702", "H 2.985 -0.507 0.593", "H 0.630 1.139 0.139", "H 1.929 0.116 3.783", "H 0.609 -0.659 3.539", "H 0.607 1.282 2.138"], "intermediate 4": ["F -1.235 2.337 1.441", "Si -0.952 1.416 0.070", "F -1.799 2.486 -0.891", "O -0.378 0.485 -1.229", "Si -0.880 -0.839 -2.015", "O -1.042 -2.133 -1.006", "Si -1.829 -2.745 0.288", "O -1.229 -2.110 1.680", "Si -0.607 -0.788 2.405", "O 0.050 0.246 1.254", "F -2.284 0.431 0.377", "O 0.613 2.422 -0.106", "O 2.627 1.454 -1.491", "O 2.271 -0.574 0.337", "H -2.189 -0.608 -2.672", "H 0.150 -1.203 -3.009", "H -1.574 -4.197 0.330", "H -3.274 -2.451 0.198", "H -1.639 -0.052 3.147", "H 0.520 -1.215 3.253", "H 2.973 -0.568 1.006", "H 0.970 -0.056 0.880", "H 1.382 2.073 -0.655", "H 0.959 2.861 0.688", "H 2.416 1.250 -2.417", "H 3.434 1.993 -1.517", "H 2.546 0.084 -0.344"], "saddle 4": ["F -2.579 2.075 -1.648", "Si -1.532 1.420 -0.598", "F -1.624 2.313 0.768", "O -0.615 0.250 -1.304", "Si -0.727 -1.349 -1.636", "O -0.695 -2.251 -0.271", "Si -1.382 -2.591 1.177", "O -0.968 -1.466 2.285", "Si -0.011 -0.215 2.746", "O 0.611 0.589 1.464", "F -2.606 0.316 0.052", "O -0.193 2.587 -1.109", "O 2.126 1.793 -1.721", "O 2.631 -0.363 -0.092", "H -1.980 -1.624 -2.372", "H 0.463 -1.708 -2.429", "H -0.859 -3.902 1.609", "H -2.854 -2.613 1.052", "H -0.846 0.747 3.489", "H 1.072 -0.769 3.592", "H 3.502 -0.337 0.335", "H 1.332 0.183 0.925", "H -0.102 3.422 -0.620", "H 2.176 1.532 -2.654", "H 0.752 2.236 -1.370", "H 2.347 0.980 -1.205", "H 2.559 -1.256 -0.465"], "the products' complex": ["F 0.543 -0.699 -3.527", "Si 1.030 -0.345 -2.020", "F 2.387 -1.298 -2.174", "O 0.363 -1.180 -0.790", "Si 0.541 -2.269 0.415", "O 1.136 -1.520 1.744", "Si 2.071 -0.332 2.372", "O 1.749 1.089 1.629", "Si 0.756 2.366 1.367", "O -0.504 1.963 0.386", "F 1.935 0.970 -1.720", "O -0.415 0.849 -1.982", "O -2.729 -0.416 -1.734", "O -2.486 0.344 0.967", "H -0.796 -2.795 0.747", "H 1.471 -3.344 0.011", "H 1.753 -0.232 3.811", "H 3.494 -0.645 2.137", "H 1.525 3.401 0.654", "H 0.239 2.835 2.672", "H -2.638 -0.032 0.071", "H -0.422 1.383 -1.129", "H -1.306 0.388 -1.997", "H -3.508 -0.071 -2.199", "H -2.694 -1.362 -1.955", "H -2.250 -0.412 1.526", "H -1.244 1.364 0.716"], "saddle 5": ["F 2.059 0.828 3.269", "Si 1.188 -0.035 2.202", "F 2.200 -1.266 2.069", "O 1.082 0.993 0.987", "Si 0.928 1.747 -0.457", "O 0.903 0.631 -1.669", "Si 1.798 -0.645 -2.225", "O 1.565 -1.924 -1.232", "Si 0.537 -2.592 -0.137", "O -0.020 -1.427 0.895", "F -0.098 -0.251 3.124", "O -1.906 0.161 -2.290", "O -2.276 -0.362 0.384", "O -2.349 1.934 1.909", "H 2.095 2.630 -0.631", "H -0.355 2.466 -0.488", "H 1.305 -0.958 -3.578", "H 3.230 -0.291 -2.202", "H 1.293 -3.602 0.620", "H -0.630 -3.164 -0.841", "H -1.867 1.761 2.733", "H -2.370 0.916 -2.683", "H -0.968 0.428 -2.264", "H -2.231 -0.110 -0.570", "H -0.943 -1.009 0.697", "H -1.856 2.657 1.488", "H -2.314 0.485 0.891"]}, "run_times": ["search by a learned potential (OrbMol-v2) plus a model of solvation (27 atoms): 733 s on 32 vCPUs (Intel Xeon).", "convergence of saddles, with the descents to their ends, by B3LYP-D4 in C-PCM water, in PySCF, 8 runs (27 atoms): 361 to 1,208 s each on 16 vCPUs (AMD EPYC, Intel Xeon).", "relaxation of the lowest candidates by B3LYP-D4 in C-PCM water, in PySCF, 7 runs (27 atoms): 271 to 614 s each on 16 vCPUs (AMD EPYC, Intel Xeon).", "vibrations by B3LYP-D4 in C-PCM water, in PySCF, 12 runs (27 atoms): 543 to 1,268 s each on 32 vCPUs (AMD EPYC, Intel Xeon).", "def2-TZVPD single points in PySCF, in four functionals in SMD water, and in ωB97M-V also in C-PCM and a vacuum, 15 runs (27 atoms): 558 to 889 s each on 8 vCPUs (AMD EPYC, Intel Xeon).", "search by a learned potential (OrbMol-v2) plus a model of solvation, 4 runs (11 to 18 atoms): 50 to 238 s each on 16 vCPUs (AMD EPYC, Intel Xeon).", "relaxation of the lowest candidates by B3LYP-D4 in C-PCM water, in PySCF, 2 runs (16 to 18 atoms): 247 to 248 s each on 8 vCPUs (AMD EPYC).", "vibrations by B3LYP-D4 in C-PCM water, in PySCF, 2 runs (16 to 18 atoms): 256 to 374 s each on 16 vCPUs (AMD EPYC).", "relaxation of the lowest candidates by B3LYP-D4 in C-PCM water, in PySCF, 6 runs (2 to 11 atoms): 12 to 117 s each on 4 vCPUs (AMD EPYC, Intel Xeon).", "vibrations by B3LYP-D4 in C-PCM water, in PySCF, 3 runs (2 to 11 atoms): 7 to 113 s each on 4 vCPUs (AMD EPYC, Intel Xeon).", "def2-TZVPD single points in PySCF, in four functionals in SMD water, and in ωB97M-V also in C-PCM and a vacuum, 5 runs (2 to 18 atoms): 11 to 509 s each on 4 vCPUs (AMD EPYC, Intel Xeon).", "search by a learned potential (OrbMol-v2) plus a model of solvation (2 atoms): 11 s on 4 vCPUs (AMD EPYC)."]}